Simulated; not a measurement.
{"formula": "La3ONSe2", "space_group": "C2/m", "property": "large polarons", "method": {"name": "r²SCAN, by Fröhlich's model and Feynman's solution of it, from the band masses, the Born charges and the vibrations at Γ", "program": "dft", "known_error": "In our tests on six simple semiconductors and halides, the electrons' coupling lay within 20% of the value that follows from measurements in five (listed by Devreese, arXiv:cond-mat/0004497) and was half of it in CuCl (whose measured phonon we took from memory), and holes, edges of d or f bands and compounds of Pb, Bi or Po weren't tested."}, "notes": ["Spin–orbit coupling is left out. Where an edge is made of the levels of Se, other than s levels, it can change that carrier's mass severalfold, and the other values change with the mass.", "Masses are in electron masses, at the polar phonons' energy from each band edge, and α is the Fröhlich coupling. The model leaves out short-range forces, which can trap a carrier whatever its α.", "Here k is in the reciprocal vectors of the cell that is given.", "The remaining notes are on the crystal's structure and ground state.", "The gap in r²SCAN is typically 20 to 30% too narrow, by our tests."], "values": {"electron_frohlich_coupling": 2.3, "electron_polaron_binding_meV": 85, "electron_polaron_mass_m_e": 1.5, "hole_frohlich_coupling": 2.92, "hole_polaron_binding_meV": 111, "hole_polaron_mass_m_e": 3.1, "mean_longitudinal_polar_phonon_meV": 36}, "structure": {"cell": {"a": 16.218, "b": 4.165, "c": 10.097, "beta": 94.52}, "sites": [["La", "4i", 0.0327, 0, 0.2713], ["La", "4i", 0.2044, 0, 0.6738], ["La", "4i", 0.388, 0, 0.047], ["O", "4i", 0.4721, 0, 0.8539], ["N", "4i", 0.1047, 0, 0.8165], ["Se", "4i", 0.206, 0, 0.1553], ["Se", "4i", 0.3784, 0, 0.5126]], "relaxed_in": "r²SCAN", "starting_structure": "a calculated one, made by putting other elements into a structure from the Materials Project or the Crystallography Open Database and relaxing it with the learned potential PET-OMat"}, "ground_state": {"method": "r²SCAN", "program": "dft", "energy_above_hull_meV_per_atom": 6, "magnetic_order": "none"}, "notes_on_the_results": {"notes": ["ε∞ is 6.08 and ε₀ is 19.6, and 1/ε∞ − 1/ε₀, as a mean over directions, is 0.113. The longitudinal polar modes that screen most lie between 16 and 69 meV. One mean stands for them only roughly.", "Electrons, at the zone-boundary point k = (1, 0, 0): the conductivity mass is 0.86, and α uses ⟨√m⟩² = 0.98. Summed over the polar modes, α is 2.30, and with a mean phonon of 36 meV the length √(ħ/2mω) is 10.4 Å. The polaron is bound by 85.1 meV, and its mass is 1.5. With the band's anisotropy, the coupling is taken to add to the polaron's mass as α = 2.62 would in a round band. By direction and band, the masses run from about 0.46 to 1.9 or more, so one mass stands for them only roughly.", "Holes, at a point near k = (0, 0.41, 0): the conductivity mass is 1.5, and α uses ⟨√m⟩² = 1.7. Summed over the polar modes, α is 2.92, and with a mean phonon of 36 meV the length √(ħ/2mω) is 7.9 Å. The polaron is bound by 111 meV, and its mass is 3.1. With the band's anisotropy, the coupling is taken to add to the polaron's mass as α = 3.34 would in a round band. By direction and band, the masses run from about 0.99 to 4.3 or more, so one mass stands for them only roughly. Another valley at a point near k = (1, 0.05, 0), 0.07 eV further from the gap, is left out."]}, "run_times": {"this_property": ["r²SCAN DFPT Γ-point phonons, permittivity and Born charges with their ground state (14 atoms, 60 k-points, further k-points of its own for the field's response): 59 s on 16 vCPUs (AMD EPYC).", "r²SCAN single point with band energies, 2 runs (14 atoms, 36 k-points): 20 s (bands at 105 k-points) and 24 s (bands at 197 k-points) on 16 vCPUs (AMD EPYC).", "r²SCAN single point with band energies, 3 runs (14 atoms, 36 k-points): from 11 s (bands at 8 k-points) to 17 s (bands at 15 k-points) on 4 vCPUs (AMD EPYC), summing to 43 s.", "Together these used 30 vCPU-minutes."]}}